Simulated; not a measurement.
{"formula": "ZnTaO3", "space_group": "P-1", "property": "phonon spectrum", "method": {"name": "harmonic phonons by finite displacements in r²SCAN", "program": "Our DFT code for the forces and phonopy 4.13 for the interpolation, with our own scripts for the force constants and sums", "known_error": "In our tests of r²SCAN, 11 of 136 crystals with a measured structure had an imaginary mode, and in 7 crystals whose lowest mode was at 20i to 73i cm⁻¹, VASP's lay within 9 cm⁻¹ of it."}, "notes": ["The force constants are from frozen waves at 8 distinct wavevectors, on a superlattice that is at least 7 Å across.", "The LO–TO splitting is from Born charges and ε∞ found by perturbation theory in our DFT code with r²SCAN.", "The zone's boundary is listed only where a wave doubles the cell.", "The dispersion's lines are in the reciprocal axes of the conventional cell, and run from Γ up to the wave that doubles the primitive cell. A point with * is interpolated, which is least sure for the lowest branches, and can make a real mode imaginary. At ζ = 0 the longitudinal modes have their shift for that direction. On a superlattice under 10 Å across, a low mode with * can be off by half or more, as one was in our test of HfVGe.", "A negative frequency is an imaginary one.", "Wavevectors q are in the reciprocal axes of the conventional cell.", "The values leave out spin–orbit coupling.", "The remaining notes are on the crystal's structure and ground state.", "The gap of an oxide of Zn, Cd, In or tetravalent Sn in r²SCAN is often half the real one."], "caution": "Some of these results are doubtful; see the notes after them.", "values": {"has_imaginary_modes": true, "most_imaginary_frequency_cm-1": -64, "most_imaginary_at": "q = (1/2, 1/2, 0)", "highest_frequency_cm-1": 978, "optical_frequencies_at_gamma_cm-1": [50, 54, 81, 83, 108, 144, 157, 164, 164, 177, 218, 219, 263, 265, 272, 285, 303, 364, 391, 406, 483, 522, 579, 600, 679, 689, 835], "frequencies_at_zone_boundary_cm-1": {"q = (1/2, 1/2, 0)": [-64, 66, 75, 88, 96, 105, 123, 141, 149, 165, 179, 238, 253, 272, 274, 290, 295, 326, 366, 375, 412, 416, 432, 437, 594, 664, 665, 714, 960, 963], "q = (1/2, 1/2, 1/2)": [-63, 66, 75, 89, 94, 112, 120, 140, 147, 164, 178, 246, 248, 274, 275, 287, 292, 327, 368, 370, 416, 418, 433, 436, 593, 664, 665, 715, 962, 962], "q = (0, 0, 1/2)": [20, 31, 43, 46, 77, 86, 97, 109, 117, 144, 155, 184, 202, 204, 235, 262, 267, 282, 288, 302, 371, 390, 480, 521, 543, 579, 606, 679, 798, 836], "q = (0, 1/2, 0)": [50, 61, 73, 91, 103, 116, 153, 161, 166, 177, 224, 226, 228, 251, 278, 295, 302, 305, 321, 354, 407, 419, 466, 479, 508, 604, 662, 691, 929, 978], "q = (0, 1/2, 1/2)": [54, 76, 89, 101, 107, 108, 120, 149, 175, 210, 211, 224, 224, 250, 278, 294, 303, 307, 329, 345, 408, 426, 461, 481, 508, 609, 662, 689, 932, 976], "q = (1/2, 0, 1/2)": [62, 65, 82, 85, 102, 109, 119, 157, 183, 197, 198, 209, 212, 233, 237, 256, 311, 321, 330, 339, 360, 384, 408, 462, 572, 575, 619, 694, 844, 847], "q = (1/2, 0, 0)": [62, 67, 82, 84, 102, 111, 122, 158, 172, 199, 202, 207, 212, 234, 236, 260, 316, 321, 332, 338, 356, 386, 400, 464, 573, 574, 621, 693, 840, 851]}, "dispersion_cm-1": {"(ζ, 0, 0)": {"ζ = 0": [0, 0, 0, 50, 58, 82, 83, 108, 144, 158, 164, 177, 189, 219, 248, 264, 265, 285, 294, 303, 364, 405, 421, 483, 579, 591, 679, 686, 719, 835], "ζ = 1/8*": [-28, 29, 54, 61, 80, 85, 94, 134, 141, 157, 167, 182, 200, 215, 254, 268, 273, 289, 294, 302, 358, 404, 424, 474, 579, 588, 645, 718, 737, 834], "ζ = 1/4*": [25, 52, 62, 77, 87, 110, 129, 136, 154, 169, 179, 193, 215, 218, 261, 270, 288, 291, 308, 314, 350, 400, 418, 464, 575, 583, 626, 716, 784, 840], "ζ = 1/2": [62, 67, 82, 84, 102, 111, 122, 158, 172, 199, 202, 207, 212, 234, 236, 260, 316, 321, 332, 338, 356, 386, 400, 464, 573, 574, 621, 693, 840, 851]}, "(0, ζ, 0)": {"ζ = 0": [0, 0, 0, 50, 54, 83, 83, 108, 144, 158, 164, 165, 177, 219, 249, 263, 265, 285, 303, 344, 364, 404, 442, 483, 530, 579, 679, 687, 828, 835], "ζ = 1/12*": [-17, 22, 51, 62, 74, 87, 96, 109, 144, 158, 166, 173, 182, 218, 241, 261, 272, 284, 302, 353, 367, 401, 445, 483, 529, 586, 676, 706, 797, 868], "ζ = 1/4*": [21, 50, 73, 82, 105, 115, 135, 152, 165, 179, 184, 196, 204, 230, 250, 266, 273, 297, 301, 365, 390, 396, 461, 479, 520, 601, 670, 733, 821, 932], "ζ = 1/2": [50, 61, 73, 91, 103, 116, 153, 161, 166, 177, 224, 226, 228, 251, 278, 295, 302, 305, 321, 354, 407, 419, 466, 479, 508, 604, 662, 691, 929, 978]}, "(0, 0, ζ)": {"ζ = 0": [0, 0, 0, 50, 54, 82, 83, 108, 144, 162, 164, 177, 188, 218, 219, 265, 270, 284, 285, 303, 364, 395, 483, 522, 542, 579, 606, 679, 798, 835], "ζ = 1/4*": [13, 20, 45, 50, 58, 79, 85, 109, 143, 147, 158, 180, 197, 209, 230, 265, 267, 283, 287, 303, 368, 393, 482, 521, 543, 579, 606, 679, 798, 836], "ζ = 1/2": [20, 31, 43, 46, 77, 86, 97, 109, 117, 144, 155, 184, 202, 204, 235, 262, 267, 282, 288, 302, 371, 390, 480, 521, 543, 579, 606, 679, 798, 836]}}, "density_of_states": {"bin_width_cm-1": 50, "percent_of_modes": [2, 11, 11, 12, 10, 10, 5, 7, 7, 3, 1, 4, 3, 3, 2, 0, 2, 2, 2, 1], "percent_imaginary": 0.6}, "mean_frequency_cm-1": null, "zero_point_energy_meV_per_atom": null, "vibrational_entropy_J_per_K_mol_atoms": null, "isochoric_heat_capacity_J_per_K_mol_atoms": null}, "structure": {"cell": {"a": 3.841, "b": 3.895, "c": 9.362, "alpha": 89.49, "beta": 78.11, "gamma": 87.16}, "sites": [["Zn", "2i", 0.223, 0.2854, 0.0046], ["Ta", "2i", 0.3246, 0.9655, 0.3519], ["O", "2i", 0.2027, 0.0055, 0.5926], ["O", "2i", 0.3285, 0.4876, 0.3537], ["O", "2i", 0.4244, 0.9919, 0.1449]], "relaxed_in": "r²SCAN", "starting_structure": "a calculated one from the Alexandria database"}, "ground_state": {"method": "r²SCAN", "program": "our DFT code", "energy_above_hull_meV_per_atom": 122, "magnetic_order": "none"}, "notes_on_the_results": {"notes": ["There are imaginary modes at 2 of the 8 wavevectors that were calculated. The lowest calculated mode is 64i cm⁻¹ at q = (1/2, 1/2, 0). It has 74% of its kinetic energy on Zn and 24% on O. So the crystal would distort at 0 K, unless zero-point motion prevents it. Heat can make such a structure stable, which harmonic phonons can't show.", "The optical frequencies at Γ are without the shift of the longitudinal modes, which takes none above the highest.", "The sums over the modes don't count as values, since they need every mode to be real. With every imaginary mode, which is 0.6% of all, taken as a real one of the same size, the sums over the zone give a mean frequency of 326 cm⁻¹, a zero-point energy of 60.6 meV per atom, and at 298 K an entropy of 23.6 and a heat capacity of 19.8 J/(K·mol of atoms)."]}, "run_times": {"this_property": ["Our DFT code, r²SCAN single point, 33 runs (10 atoms, 192 k-points): 18 to 25 s each on 4 vCPUs (AMD EPYC), summing to 12 min.", "Our DFT code, r²SCAN single point, 112 runs (20 atoms, 96 k-points): 9 to 20 s each on 16 vCPUs (AMD EPYC), summing to 27 min.", "Our DFT code, r²SCAN DFPT permittivity and Born charges with their ground state (10 atoms, 112 k-points, further k-points of its own for the field's response): 63 s on 4 vCPUs (AMD EPYC 9R45).", "phonopy, phonon spectrum and thermal properties from given force constants (10 atoms): 4 s on 4 vCPUs (AMD EPYC).", "phonopy, phonon density of states from given force constants (10 atoms): 2 s on 4 vCPUs (AMD EPYC).", "phonopy, phonon dispersion from given force constants (10 atoms): 2 s on 4 vCPUs (AMD EPYC).", "Together these used 8.0 vCPU-hours."]}}